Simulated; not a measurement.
{"title": "A matched pair for the selective deposition of Ni: Ni(dmap)₂, with SiMe₃(NMe₂) as the inhibitor, on TiN(100) and on SiO₂", "precursor": "Ni(dmap)₂ [bis(1-dimethylamino-2-propoxo)nickel]", "inhibitor": "SiMe₃(NMe₂) [(dimethylamino)trimethylsilane]", "co-reactant": "H₂ [hydrogen]", "series": ["Selective deposition: Ni(dmap)₂ [bis(1-dimethylamino-2-propoxo)nickel], after SiMe₃(NMe₂) [(dimethylamino)trimethylsilane], on two surfaces. The first is each member in turn, and the second is amorphous SiO₂ with 4.1 OH per nm²", "Selective deposition: each precursor, after SiMe₃(NMe₂) [(dimethylamino)trimethylsilane], on two surfaces. The first is bare TiN(100), and the second is amorphous SiO₂ with 4.1 OH per nm²"], "method": "Plane-wave PAW DFT, on periodic slabs. Learned potentials quenched any glass and proposed the poses and paths, and r²SCAN+rVV10 refined the lowest, so it gives the structures, bond lengths and charges. The other functionals' energies are single points on those structures, with hybrids only where the slab has a gap. A lower pose or path may exist, and only a few sorts of first reaction were searched. On a layer those were up to three sorts at what is left of the surface, and one attack on the inhibitor.", "known_errors": "Such calculations failed our test of whether they predict a measured selectivity. A kinetic rule, which we fixed beforehand, turned their energies into a call of growth on one surface, on the other, or with no selectivity. It was right for 22 of 50 published cases (44%), where always saying “no selectivity” is right for 25. Of the 25 selective cases it got 6 and had 3 backwards, and it called 9 of the other 25 selective. Where all the functionals agreed it was right for 19 of 38. On 24 further cases it got 11, as does that same guess. This tests the slabs, the energies and that rule together, and says nothing of any one energy's accuracy. The simpler comparisons of rates that are given here weren't tested themselves, and neither they nor the methods' agreement should be read as a forecast of whether or where a film grows. Each surface is one small, ideal patch, which is taken to stay as it is. A rate is that of the most reactive site that was found, however scarce, so a face with few such sites can seem as reactive as one with many. Steps, grain boundaries, dirt, later reactions, the precursor's decomposition in the gas and the growth of nuclei are left out, so a ratio of first steps' rates isn't a film's selectivity. This method's transition states missed our check against measurements: r²SCAN+rVV10 put 18 of 19, mostly of small molecules on silicon and metals, lower against the gas than experiments do, and was off by 0.38 eV on average (76% of their mean size, or 3.7 decades in a rate at 250 °C), and rev-vdW-DF2 by 0.30 eV (59%). A second check judged r²SCAN+rVV10's mean errors by pass marks that we fixed beforehand. Its measurements are mostly of small molecules, and its desorptions mostly of weakly bound ones, near 200 K. The 55 free-energy barriers to desorption from metals were 22% off, mostly too high, which passes, but is no better than guessing one value for all (rev-vdW-DF2 was 30% off, mostly too low, and misses). Without Au and Ag r²SCAN+rVV10's error is 32%, which would miss. The 31 on bare oxides and graphite were 18% off, which passes (rev-vdW-DF2 was 29% off, and misses). The 20 prefactors of desorption were 1.5 decades off, mostly too high, which only just passes, but is no better than guessing one value for all. The 16 free-energy barriers to a first reaction on metals were 26% off, mostly too low, which misses (rev-vdW-DF2 was 26% off, mostly too low, and misses). The 14 free-energy barriers to a layer's decomposition on metals were 51% off, mostly too high, which misses, and is no better than guessing one value for all (rev-vdW-DF2 was 50% off, and misses). The worst was four times too high, in a perfect layer that left its fragments no free site, and 3 more layers gave no value. The 10 chances that a precursor reacts at a collision were 4.2 decades off, too high in 8, which misses, and is no better than guessing one value for all (rev-vdW-DF2 was 4.0 decades off, too high in 8, and misses). About half of those references are our estimates from the dose that saturates a face, whereas the calculation is for its best site. The 12 chances that H₂ or CH₄ reacts at a collision with a metal were 1.6 decades off, too high in 12, which passes (rev-vdW-DF2 was 1.0 decades off, too high in 10, and passes). The 43 full layers' densities were 27% off, which misses. On metals the outcome was right for 42 of 43 molecules that react on heating, and 18 of 27 that leave whole, which misses. Another 5 of its slowest cases hadn't ended. No rate was checked for a precursor of Mo, Ru or Hf, on a native oxide, or for any precursor on a layer. The SiO₂ slab isn't in its lowest form. The values here count from the slab as it was prepared, unless they say otherwise.", "definitions": "Energies are electronic ones, in eV, with no zero-point term. A binding energy, a top and a reaction energy count from the surface and the molecule apart, and are negative where they lie lower. A reaction's top is its highest saddle, or what stands in for one, and its products may lie higher still. Its barrier is that top above the whole molecule's bound state, as it's given. No barrier was searched between that state and the gas or a path's start, so the desorption barrier is taken as the binding's size. A reaction's values are those of the site where its path was followed, and its product may lie lower at another. A table of the fastest reaction's rates takes each method's own fastest at each temperature. But on a layer each reaction's way in from the gas was followed too, and gives the top where it's the harder step. A layer's loss counts from the intact layer, with any co-reactant apart. It's that of one of the better-held molecules, so a weaker one may go sooner, and the last ones later. A method that has no value for it is given r²SCAN+rVV10's in the fates. Those and the uptakes are a freshly dosed layer's, before any co-reactant. A star marks what is bound to the surface, and ·H a molecule or ligand that has taken up a hydrogen.", "rates": {"about": "Rates are by transition-state theory, from each named method's energies on r²SCAN+rVV10's structures, with a value for each temperature. The spread is the range of the methods' logarithms. rev-vdW-DF2 and optB88-vdW are close kin, so their agreement shows little. Gases are ideal, with their translation, rigid rotation, symmetry number and spin. Calculated vibrations are r²SCAN+rVV10's harmonic ones, of the whole molecule and of the surface's light atoms that it engages. A small imaginary one counts as real, and any under 50 cm⁻¹ is raised to that. Estimated vibrations come from a rule of ours, which turns a gas's rigid motions into soft vibrations and is fitted to calculated ones, so their prefactors are only typical ones. On 919 calculated states, most of them outside that fit, it misses the free energy's thermal part by 12% on average (about 13-fold in a rate at 280 °C), and by far more with bulky ligands, so it's shifted to match a like calculated state where there is one. For a bulky precursor that is bonded or reacting on an insulator's layer, that shift instead comes from fits of ours to how tightly its structure is held, made on about 4,000 calculated states. With each face left out in turn, they miss those states' thermal part by 5% on average (about threefold in a rate at 250 °C). They're less sure in the most crowded states, and at a top that is no saddle. Every site is taken to cover 0.2 nm², to match the calculated one, to ignore its neighbours and to trap each molecule that strikes it while it's empty. Desorption follows from that by detailed balance. “At once” marks a constant over kT/h, about 10¹³ s⁻¹, where this theory fails and no spread is given. A reaction's rate is how fast an unreacted site is converted for good, if that were its only reaction. A product can fall back until its by-product leaves, or until a further step uses it up, which is assumed to take a second. Only the time that a site spends unreacted is counted, so a rate can exceed that step's. A reaction with no barrier, whose product lies below the bound molecule, is taken straight from the gas, with no wait as that molecule, so its rate is an upper limit. A layer's group that leaves as a molecule counts as lost only once it's in the gas. An H atom that splits off an arriving molecule on a metal is assumed not to return. The rate includes the wait for a molecule, so it can't exceed the collisions, and methods that all reach that limit may still differ on the barrier. Tunnelling, other conformers and a weakly bound molecule's free gliding are left out, so the spread isn't the whole error. These are single steps on an ideal face, and not rates of growth.", "celsius": [150, 250, 350], "pressures_Pa": {"precursor": 10, "inhibitor": 100, "co-reactant": 100}}, "surfaces": {"TiN(100)": {"is": "bare TiN(100)", "work_function_eV": {"r²SCAN+rVV10": 2.78}}, "SiO₂": {"is": "amorphous SiO₂ with 4.1 OH per nm²", "note": "This is one patch of 1.5 nm² of one glass, whose sites differ from each other and from other patches'. It has strained small rings, and hollows about 5 Å deep.", "slab's_band_edges_from_the_vacuum_eV": {"r²SCAN+rVV10": {"highest_filled": -8.15, "lowest_empty": -1.93}, "HSE06-D3(BJ)": {"highest_filled": -9.09, "lowest_empty": -1.75}}}}, "precursor_on_the_clean_surfaces": {"TiN(100)": {"cell": "1.78 nm², 160 atoms before the gas, 3×3 k-points and 540 eV", "doubts": ["Some of these results are doubtful; see the notes after them."], "whole_molecule": {"held_by": "2 bonds between its O and the face's Ti and 1 bond between its Ni and the face's N", "shortest_distances_Å": {"its O to the face's Ti": 1.93, "its Ni to the face's N": 1.85}, "its_most_stretched_bond": "Ni–N, by 83%", "bader_charge_of_the_bound_molecule_e": -0.88, "binding_energy_eV": {"r²SCAN+rVV10": -2.85, "rev-vdW-DF2": -2.57, "optB88-vdW": -2.93, "spread": "0.36 eV (13%)"}, "vibrations": "calculated", "desorption": {"log10_rate_constant_per_second": {"r²SCAN+rVV10": [-16.3, -9.9, -5.6], "rev-vdW-DF2": [-13.0, -7.2, -3.3], "optB88-vdW": [-17.2, -10.6, -6.2], "spread": [4.2, 3.4, 2.9]}}}, "fastest_reaction_by_r²SCAN+rVV10_at_250_C": {"equation": "Ni(dmap)₂ → NiC₅H₁₂NO* + C₅H₁₂NO*", "doubts": ["Some of these results are doubtful; see the notes after them."], "sort": "a reaction in which its Ni–N bond parts", "bader_charge_of_the_gas's_atoms_at_its_end_e": -0.93, "vibrations": "calculated", "notes_on_the_results": {"doubts": ["No barrier was found on the path to its product, so its rate is an upper limit.", "Its path starts from a shallow minimum 1.70 eV above the bound molecule in r²SCAN+rVV10, so a molecule that has settled needs at least that much.", "Its reaction energy is that of a lower form of the product, to which no way was calculated."]}}, "log10_rate_of_the_fastest_reaction_per_site_per_second": {"r²SCAN+rVV10": [4.2, 4.2, 4.1], "rev-vdW-DF2": [4.2, 4.2, 4.1], "optB88-vdW": [4.2, 4.2, 4.1], "spread": [0.0, 0.0, 0.0]}, "other_reactions": [{"equation": "Ni(dmap)₂ → Ni(dmap)* + dmap*", "doubts": ["Some of these results are doubtful; see the notes after them."], "notes_on_the_results": {"doubts": ["At 250 °C its product mostly falls back.", "Another proposed path, which might be lower, came to nothing in DFT.", "One of its bonds parts where no saddle was located, so its saddle is that of another stage."]}}, {"equation": "Ni(dmap)₂ → C₁₀H₂₃N₂NiO₂* + H*, by C–H scission, with the H going to the face's N", "doubts": ["Some of these results are doubtful; see the notes after them."], "notes_on_the_results": {"doubts": ["At 250 °C its product mostly falls back.", "Another proposed path, which might be lower, came to nothing in DFT."]}}], "notes_on_the_results": {"doubts": ["The bound molecule has a bond far longer than in the gas (Ni–N, by 83%), so it's only loosely called whole. Its binding, and the barriers that count from it, are those of a molecule that has already opened or partly come apart."]}}, "SiO₂": {"cell": "1.45 nm², 101 atoms before the gas, 1×1 k-points and 540 eV", "whole_molecule": {"held_by": "2 hydrogen bonds between its O and the face's H", "shortest_distances_Å": {"its O to the face's H": 1.37}, "bader_charge_of_the_bound_molecule_e": 0.19, "binding_energy_eV": {"r²SCAN+rVV10": -1.97, "rev-vdW-DF2": -1.84, "optB88-vdW": -2.22, "HSE06-D3(BJ)": -2.06, "ωB97M-V": -1.96, "spread": "0.38 eV (19%)"}, "vibrations": "calculated", "desorption": {"log10_rate_constant_per_second": {"r²SCAN+rVV10": [-3.7, 0.7, 3.6], "rev-vdW-DF2": [-2.1, 1.9, 4.7], "optB88-vdW": [-6.6, -1.7, 1.6], "HSE06-D3(BJ)": [-4.7, -0.1, 2.9], "ωB97M-V": [-3.6, 0.8, 3.7], "spread": [4.5, 3.6, 3.1]}}}, "fastest_reaction_by_r²SCAN+rVV10_at_250_C": {"equation": "O–H* + Ni(dmap)₂ → O–Ni(dmap)* + Hdmap", "doubts": ["Some of these results are doubtful; see the notes after them."], "sort": "exchange of its dmap with the face's O–H", "lengths_at_its_top_Å": {"O–H, parting": 1.06, "H–O, forming": 1.4, "Ni–O, forming": 2.52}, "barrier_eV": {"r²SCAN+rVV10": 0.46, "rev-vdW-DF2": 0.53, "optB88-vdW": 0.52, "HSE06-D3(BJ)": 0.25, "ωB97M-V": 0.33, "spread": "0.28 eV (61%)"}, "reaction_energy_with_the_by_product_in_the_gas_eV": {"r²SCAN+rVV10": -0.28, "rev-vdW-DF2": 0.06, "optB88-vdW": -0.13, "HSE06-D3(BJ)": -0.78, "ωB97M-V": -0.48, "spread": "0.84 eV (300%)"}, "desorption_barrier_of_the_by_product_eV": {"r²SCAN+rVV10": 1.54, "rev-vdW-DF2": 1.09, "optB88-vdW": 1.31, "HSE06-D3(BJ)": 1.32, "ωB97M-V": 1.59, "spread": "0.50 eV (32%)"}, "vibrations": "calculated and estimated", "notes_on_the_results": {"doubts": ["The total spin changes on its way, and that crossing wasn't calculated.", "Its top has no imaginary vibration among the atoms that were moved, so it's very flat, or needs more of the face to move."]}}, "log10_rate_of_the_fastest_reaction_per_site_per_second": {"r²SCAN+rVV10": [1.1, 4.0, 4.1], "rev-vdW-DF2": [-1.5, 2.6, 3.9], "optB88-vdW": [-3.7, 0.9, 3.7], "HSE06-D3(BJ)": [4.2, 4.2, 4.1], "ωB97M-V": [3.4, 4.1, 4.1], "spread": [7.9, 3.3, 0.4]}}}, "inhibitor_on_the_clean_surfaces": {"TiN(100)": {"cell": "1.16 nm², 104 atoms before the gas, 3×3 k-points and 510 eV", "whole_molecule": {"held_by": "1 bond between its N and the face's Ti", "shortest_distances_Å": {"its N to the face's Ti": 2.53}, "its_most_stretched_bond": "Si–N, by 3%", "bader_charge_of_the_bound_molecule_e": -0.07, "binding_energy_eV": {"r²SCAN+rVV10": -1.21, "rev-vdW-DF2": -0.98, "optB88-vdW": -1.16, "spread": "0.23 eV (19%)"}, "vibrations": "calculated", "desorption": {"log10_prefactor_per_second_at_250_C": 19.3, "log10_rate_constant_per_second": {"r²SCAN+rVV10": [6.1, 8.7, 10.4], "rev-vdW-DF2": [8.9, 10.9, 12.2], "optB88-vdW": [6.8, 9.2, 10.8], "spread": [2.8, 2.2, 1.8]}}}, "fastest_reaction_by_r²SCAN+rVV10_at_250_C": {"equation": "SiMe₃(NMe₂) → C₅H₁₄NSi* + H*, by C–H scission, on the face's metal atoms", "doubts": ["Some of these results are doubtful; see the notes after them."], "sort": "scission of one of its C–H bonds on the face's metal atoms", "lengths_at_its_top_Å": {"C–H, parting": 1.67}, "bader_charge_of_the_gas's_atoms_at_its_end_e": -1.1, "barrier_eV": {"r²SCAN+rVV10": 1.55, "rev-vdW-DF2": 1.55, "optB88-vdW": 1.56, "spread": "0.01 eV (1%)"}, "top_eV": {"r²SCAN+rVV10": 0.33, "rev-vdW-DF2": 0.57, "optB88-vdW": 0.41, "spread": "0.24 eV (73%)"}, "vibrations": "calculated", "log10_prefactor_per_second_at_250_C": 12.3, "notes_on_the_results": {"doubts": ["By r²SCAN+rVV10 at 250 °C its H could return within a second, so its rate holds only if that H is carried off."]}}, "log10_rate_of_the_fastest_reaction_per_site_per_second": {"r²SCAN+rVV10": [-4.5, -4.0], "rev-vdW-DF2": [-7.8, -6.7, -5.9], "optB88-vdW": [-5.9, -4.6]}, "other_reactions": [{"equation": "SiMe₃(NMe₂) → C₅H₁₄NSi* + H*, by C–H scission, with the H going to the face's N", "notes_on_the_results": {"doubts": ["At 250 °C its product mostly falls back."]}}, {"equation": "SiMe₃(NMe₂) → SiMe₃* + NMe₂*", "r²SCAN+rVV10": {"top_eV": 0.04}, "notes_on_the_results": {"doubts": ["At 250 °C its product mostly falls back."]}}]}, "SiO₂": {"cell": "1.45 nm², 101 atoms before the gas, 1×1 k-points and 540 eV", "whole_molecule": {"held_by": "1 hydrogen bond between its N and the face's H", "shortest_distances_Å": {"its N to the face's H": 1.61}, "its_most_stretched_bond": "Si–N, by 3%", "bader_charge_of_the_bound_molecule_e": 0.12, "binding_energy_eV": {"r²SCAN+rVV10": -1.08, "rev-vdW-DF2": -1.06, "HSE06-D3(BJ)": -1.18, "ωB97M-V": -1.06}, "vibrations": "calculated", "desorption": {"log10_prefactor_per_second_at_250_C": 18.4, "log10_rate_constant_per_second": {"r²SCAN+rVV10": [6.5, 8.8, 10.3], "rev-vdW-DF2": [6.8, 9.0, 10.5], "optB88-vdW": [4.0, 6.7, 8.6], "HSE06-D3(BJ)": [5.4, 7.9, 9.6], "ωB97M-V": [6.9, 9.1, 10.6], "spread": [2.9, 2.0]}}}, "fastest_reaction_by_r²SCAN+rVV10_at_250_C": {"equation": "O–H* + SiMe₃(NMe₂) → O–SiMe₃* + HNMe₂", "doubts": ["Some of these results are doubtful; see the notes after them."], "sort": "exchange of its NMe₂ with the face's O–H", "lengths_at_its_top_Å": {"O–H, parting": 2.16, "H–N, forming": 1.02, "Si–O, forming": 1.93}, "barrier_eV": {"r²SCAN+rVV10": 0.45, "rev-vdW-DF2": 0.48, "optB88-vdW": 0.43, "HSE06-D3(BJ)": 0.54, "ωB97M-V": 0.38, "spread": "0.16 eV (36%)"}, "top_eV": {"r²SCAN+rVV10": -0.64, "rev-vdW-DF2": -0.59, "optB88-vdW": -0.87, "HSE06-D3(BJ)": -0.64, "ωB97M-V": -0.68, "spread": "0.28 eV (44%)"}, "reaction_energy_with_the_by_product_in_the_gas_eV": {"r²SCAN+rVV10": -0.99, "rev-vdW-DF2": -0.92, "optB88-vdW": -1.02, "HSE06-D3(BJ)": -1.01, "ωB97M-V": -1.0, "spread": "0.10 eV (10%)"}, "desorption_barrier_of_the_by_product_eV": {"r²SCAN+rVV10": 0.51, "rev-vdW-DF2": 0.47, "optB88-vdW": 0.66, "HSE06-D3(BJ)": 0.54, "ωB97M-V": 0.54, "spread": "0.19 eV (37%)"}, "vibrations": "calculated", "log10_prefactor_per_second_at_250_C": 12.1, "notes_on_the_results": {"doubts": ["An approximate top stands in for its transition state, so its rate is rough.", "Its top is a saddle that a separate search of ours found, and wasn't converged again here."]}}, "log10_rate_of_the_fastest_reaction_per_site_per_second": {"r²SCAN+rVV10": [4.4, 3.3, 2.6], "rev-vdW-DF2": [3.8, 2.8, 2.2], "optB88-vdW": [5.2, 5.1, 4.4], "HSE06-D3(BJ)": [4.1, 3.3, 2.6], "ωB97M-V": [4.8, 3.7, 2.9], "spread": [1.4, 2.3, 2.2]}}}, "inhibitor_layers": {"TiN(100)": {"form": "a layer of SiC₅H₁₄N from SiMe₃(NMe₂), held by C–Ti and N–Ti bonds (SiMe₃(NMe₂) → SiC₅H₁₄N* + ½ H₂)", "doubts": ["Some of these results are doubtful; see the notes after them."], "molecules_in_the_cell": 4, "molecules_per_nm2": 2.2, "height_Å": 5.5, "bonds_to_the_face": {"C–Ti": {"for_each_molecule": 1.0, "mean_Å": 2.22}, "N–Ti": {"for_each_molecule": 1.0, "mean_Å": 2.41}}, "share_of_the_face_hidden_from_above": 0.92, "widest_opening_from_above_Å": 1.5, "widest_opening_with_one_missing_Å": 5.3, "energy_of_adding_the_first_eV": {"r²SCAN+rVV10": -0.99, "rev-vdW-DF2": -0.67, "optB88-vdW": -0.88, "spread": "0.32 eV (32%)"}, "notes_on_the_results": {"doubts": ["By r²SCAN+rVV10 this form wouldn't be taken up in 100 s at 100 Pa and then stay for a second, between 100 and 300 °C, so the layer may not form.", "The program warned of the cell with 1 molecule (density in vacuum).", "The program warned of the cell with 2 molecules (density in vacuum).", "The program warned of the cell with 3 molecules (density in vacuum).", "The program warned of the cell with 4 molecules (density in vacuum).", "The program warned of the cell with 5 molecules (density in vacuum).", "The program warned of the layer with a hole (density in vacuum)."]}}, "SiO₂": {"form": "a layer of SiC₃H₉ from SiMe₃(NMe₂), held by Si–O bonds, in place of some of the face's H (SiMe₃(NMe₂) + H* → SiC₃H₉* + C₂H₇N)", "molecules_in_the_cell": 4, "molecules_per_nm2": 2.8, "height_Å": 3.1, "bonds_to_the_face": {"Si–O": {"for_each_molecule": 1.0, "mean_Å": 1.67}}, "share_of_the_face_hidden_from_above": 0.79, "widest_opening_from_above_Å": 3.2, "widest_opening_with_one_missing_Å": 5.1, "face's_protons_left_in_the_cell": {"O–H": 2}, "energy_of_adding_the_first_eV": {"r²SCAN+rVV10": -1.06, "rev-vdW-DF2": -0.97, "optB88-vdW": -1.11, "HSE06-D3(BJ)": -1.12, "ωB97M-V": -1.06, "spread": "0.15 eV (14%)"}, "loss_by_heat": {"equation": "C₃H₉OSi* + H* → C₃H₁₀OSi", "doubts": ["Some of these results are doubtful; see the notes after them."], "top_eV": {"r²SCAN+rVV10": 1.49, "rev-vdW-DF2": 1.39, "optB88-vdW": 1.46, "HSE06-D3(BJ)": 1.59, "ωB97M-V": 1.52, "spread": "0.20 eV (13%)"}, "reaction_energy_with_the_by_product_in_the_gas_eV": {"r²SCAN+rVV10": 2.16, "rev-vdW-DF2": 1.95, "optB88-vdW": 2.21, "HSE06-D3(BJ)": 2.31, "ωB97M-V": 2.17, "spread": "0.36 eV (17%)"}, "vibrations": "calculated and estimated", "log10_rate_per_molecule_per_second": {"r²SCAN+rVV10": [-5.6, -1.4, 1.1], "rev-vdW-DF2": [-3.7, -0.4, 1.9], "optB88-vdW": [-6.0, -1.5, 1.2], "HSE06-D3(BJ)": [-7.2, -2.5, 0.2], "ωB97M-V": [-5.7, -1.7, 0.8], "spread": [3.5, 2.1, 1.7]}, "notes_on_the_results": {"doubts": ["Its top has no imaginary vibration among the atoms that were moved, so it's very flat, or needs more of the face to move.", "A path with a saddle 0.28 eV lower was passed over, for its poorer product or its other stages.", "The step C₃H₉OSi* + H* → C₃H₁₀OSi uses up a cell's 2 remaining acidic H, so by itself it can take at most 2 of its 4 molecules, and only thins the layer.", "The layer is crowded, in that its weakest molecule gains 0.4 eV less than a lone one in r²SCAN+rVV10. Any one molecule's loss can relieve that, so a fast loss may only thin the layer."]}}, "loss_by_H₂": {"equation": "C₃H₉Si* + H₂ → C₃H₁₀Si + H*", "doubts": ["Some of these results are doubtful; see the notes after them."], "top_eV": {"r²SCAN+rVV10": 2.46, "rev-vdW-DF2": 2.38, "optB88-vdW": 2.44, "HSE06-D3(BJ)": 2.45, "ωB97M-V": 2.59, "spread": "0.21 eV (9%)"}, "reaction_energy_with_the_by_product_in_the_gas_eV": {"rev-vdW-DF2": 1.13, "optB88-vdW": 1.4, "HSE06-D3(BJ)": 1.21, "ωB97M-V": 1.29}, "vibrations": "calculated", "log10_rate_per_molecule_per_second": {"rev-vdW-DF2": [-24.9, -19.4, -15.7], "optB88-vdW": [-25.6, -20.0, -16.1], "HSE06-D3(BJ)": [-25.7, -16.2], "ωB97M-V": [-27.4, -21.4, -17.4]}, "notes_on_the_results": {"doubts": ["The layer is crowded, in that its weakest molecule gains 0.4 eV less than a lone one in r²SCAN+rVV10. Any one molecule's loss can relieve that, so a fast loss may only thin the layer."]}}}}, "precursor_on_a_full_layer": {"TiN(100)": "It wasn't calculated, since this layer isn't shown to stay at any of these temperatures, by any of the methods.", "SiO₂": {"note": "These take the layer as given, though r²SCAN+rVV10 doesn't show it to stay at 350 °C.", "cell": "1.45 nm², with 149 atoms in the slab and its layer, 1×1 k-points and a cutoff of 540 eV", "doubts": ["Some of these results are doubtful; see the notes after them."], "whole_molecule": {"held_by": "no bond or hydrogen bond, going by distances", "shortest_distances_Å": {"its H to an inhibitor's H": 2.21}, "height_of_its_Ni_above_the_undisturbed_layer's_highest_heavy_atom_Å": 2.6, "bader_charge_of_the_bound_molecule_e": 0.0, "binding_energy_eV": {"r²SCAN+rVV10": -0.6, "rev-vdW-DF2": -0.56, "optB88-vdW": -0.89, "HSE06-D3(BJ)": -0.68, "ωB97M-V": -0.7, "spread": "0.33 eV (55%)"}, "vibrations": "estimated", "desorption": {"log10_rate_constant_per_second": {"r²SCAN+rVV10": ["at once", "at once", "at once"], "rev-vdW-DF2": ["at once", "at once", "at once"], "optB88-vdW": [9.7, 11.5, 12.7], "HSE06-D3(BJ)": [12.2, "at once", "at once"], "ωB97M-V": [12.0, "at once", "at once"]}}}, "fastest_reaction_by_r²SCAN+rVV10_at_250_C": {"equation": "O–[C₃H₉Si]* + Ni(dmap)₂ → O–Ni(dmap)* + [C₃H₉Si]dmap, where the inhibitor's group is in square brackets", "doubts": ["Its way in between the inhibitors wasn't followed all the way from the gas, and may have a higher point."], "sort": "an attack across the Si–O bond that anchors the inhibitor", "lengths_at_its_top_Å": {"Si–O, parting": 2.17, "Si–O, forming": 1.84, "Ni–O, forming": 1.91}, "barrier_eV": {"r²SCAN+rVV10": 2.63, "rev-vdW-DF2": 2.94, "optB88-vdW": 2.72, "HSE06-D3(BJ)": 2.76, "ωB97M-V": 2.22, "spread": "0.72 eV (27%)"}, "top_eV": {"r²SCAN+rVV10": 2.03, "rev-vdW-DF2": 2.38, "optB88-vdW": 1.84, "HSE06-D3(BJ)": 2.07, "ωB97M-V": 1.52, "spread": "0.86 eV (42%)"}, "reaction_energy_with_the_by_product_in_the_gas_eV": {"r²SCAN+rVV10": 0.69, "rev-vdW-DF2": 1.07, "optB88-vdW": 0.95, "HSE06-D3(BJ)": 0.38, "ωB97M-V": 0.51, "spread": "0.69 eV (100%)"}, "desorption_barrier_of_the_by_product_eV": "The products lie under 0.1 eV higher apart than where the path ended, which may be a strained state.", "vibrations": "estimated", "log10_prefactor_per_second_at_250_C": 12.0}, "notes_on_the_results": {"doubts": ["The bound precursor comes within 2.6 Å of its periodic image, so its energy includes that contact."]}}}, "precursor_on_a_layer_with_one_molecule_missing": {"TiN(100)": "It wasn't calculated, since this layer isn't shown to stay at any of these temperatures, by any of the methods.", "SiO₂": {"note": "These take the layer as given, though r²SCAN+rVV10 doesn't show it to stay at 350 °C.", "cell": "1.45 nm², with 137 atoms in the slab and its layer, 1×1 k-points and a cutoff of 540 eV", "whole_molecule": {"held_by": "hydrogen bonding of its O to the face's H", "shortest_distances_Å": {"its O to the face's H": 1.52}, "bader_charge_of_the_bound_molecule_e": 0.08, "binding_energy_eV": {"r²SCAN+rVV10": -0.94, "rev-vdW-DF2": -0.79, "optB88-vdW": -1.22, "HSE06-D3(BJ)": -0.97, "ωB97M-V": -1.06, "spread": "0.43 eV (46%)"}, "vibrations": "estimated", "desorption": {"log10_prefactor_per_second_at_250_C": 19.0, "log10_rate_constant_per_second": {"r²SCAN+rVV10": [9.2, 11.1, 12.3], "rev-vdW-DF2": [10.9, 12.5, "at once"], "optB88-vdW": [5.8, 8.4, 10.1], "HSE06-D3(BJ)": [8.8, 10.8, 12.1], "ωB97M-V": [7.7, 9.9, 11.3], "spread": [5.1, 4.1, null]}}}, "fastest_reaction_by_r²SCAN+rVV10_at_250_C": {"equation": "O–H* + Ni(dmap)₂ → O–Ni(dmap)* + Hdmap", "sort": "exchange of its dmap with the face's O–H", "vibrations": "estimated", "notes_on_the_results": {"doubts": ["Its energy rises all the way to its products, with no transition state.", "In the learned potential its products didn't keep the equation's bonds while they lay together on the surface, so only their energy apart is given."]}}, "other_reactions": [{"equation": "O–[C₃H₉Si]* + Ni(dmap)₂ → O–Ni(dmap)* + [C₃H₉Si]dmap, where the inhibitor's group is in square brackets"}]}}, "comparison": {"about": "These are calculated steps on ideal slabs, and no forecast of whether or where a film grows, even where the methods agree. A rule that we built on such steps called 22 of 50 published cases of selective deposition rightly (44%), where always saying “no selectivity” gets 25. What follows comes from the same states as the rates above. The precursor's uptake is how often an empty site gains it for at least a second. Where the bound molecule stays that long, every collision is assumed to count, less any that a calculated saddle before that state turns back. Otherwise it's the collisions times the chance of its likeliest reaction that leaves its central atom there. It has a range where a product can fall back or carry that atom off, or where the whole molecule, if it ignored its neighbours, would fill most sites but leaves within a second, as the further step that uses that state up takes a second or no time. Where r²SCAN+rVV10 has a by-product leave within that second, its calculated exit is the further step, and gives no range. By our own criterion the inhibitor stays where a lone molecule takes the layer's form within 100 s at 100 Pa, and then can't return to the gas within a second. A form that loses an H to a metal, or an acidic one to a bare metallic nitride's N or a metal's adsorbed O (whose hop to the metal is assumed), stays instead unless it's over 0.2 eV uphill in free energy, with that H adsorbed or gone as H₂ at 0.1 Pa, and always where we lack the H's energy. The layer is then taken to be complete, unless heat removes one of its molecules, or takes one over the top of a scission on a metal (other than a β hydrogen's), within a second, which may only thin it, and the precursor then has no rate. Nor has it where a form that wouldn't last crosses such a top, or loses one of two fragments other than H, sooner than it returns to the gas. Otherwise, where no form stays the surface is taken to be clean, though a few molecules may still break there, and where only another form does, whose layer wasn't calculated, the precursor has no rate. A layer is full by our own cut-off on what a further molecule gains, and a missing molecule's site is as it was before the inhibitor came. Further bonds, cross-links and reactions of a molecule's leftover ligands are left out, and only a few sorts of loss were searched. A form that has given off a by-product is assumed not to return, though on a hydroxylated oxide it might, by taking a neighbouring OH's proton.", "the_inhibitor's_fate": {"TiN(100)": {"r²SCAN+rVV10": ["reacts too slowly to stay", "reacts too slowly to stay", "reacts too slowly to stay"], "rev-vdW-DF2": ["reacts too slowly to stay", "reacts too slowly to stay", "reacts too slowly to stay"], "optB88-vdW": ["reacts too slowly to stay", "reacts too slowly to stay", "reacts too slowly to stay"]}, "SiO₂": {"r²SCAN+rVV10": ["stays", "stays", "is thinned by heat"], "rev-vdW-DF2": ["stays", "stays", "is thinned by heat"], "optB88-vdW": ["stays", "stays", "is thinned by heat"], "HSE06-D3(BJ)": ["stays", "stays", "is thinned by heat"], "ωB97M-V": ["stays", "stays", "is thinned by heat"]}}, "log10_of_the_precursor's_uptake_on_TiN(100)_over_that_on_SiO₂": {"without the inhibitor": {"r²SCAN+rVV10": [0.0, 0.0, 0.0], "rev-vdW-DF2": [0.0, 0.1, 0.2], "optB88-vdW": [0.0, 0.0, 0.0], "spread": [0.0, 0.1, 0.2]}}, "at_250_C": {"the inhibitor": "By r²SCAN+rVV10, on TiN(100) the inhibitor reacts too slowly to stay, and on SiO₂ it stays. On TiN(100) the inhibitor would react in about 10^4.5 s, so a longer dose or a slightly lower barrier would leave some of it. On SiO₂ the inhibitor's own barrier is rough, as its top is no saddle. On SiO₂ heat removes a better-held molecule of the layer in very roughly 10^1 s (C₃H₉OSi* + H* → C₃H₁₀OSi, +2.2 eV), but that uses up the acidic H, and so only thins it. What that leaves can differ from the calculated gap. On SiO₂ one more molecule would still lower the free energy, by about 0.5 eV. On SiO₂ our full layer is denser than most measured trimethylsilyl layers on silica, so a real one may block far less.", "without the inhibitor": "By r²SCAN+rVV10, on TiN(100) the precursor binds by 2.9 eV and stays, and is assumed to be taken up at every collision, which is an upper limit, as any barrier on its way in is left out. On TiN(100) its bound state already has a bond far longer than in the gas, and so is partly reacted. On SiO₂ the precursor is taken up by reacting (O–H* + Ni(dmap)₂ → O–Ni(dmap)* + Hdmap), at about 10^4 s⁻¹. Its calculated uptake is within tenfold on the two by all 3 methods. It's over 1 s⁻¹ on both by all 3 methods."}}}